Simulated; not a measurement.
{"formula": "NaSr3Be3(BO3)3F4", "space_group": "R3m", "property": "phonon spectrum", "method": {"name": "harmonic phonons by finite displacements in r²SCAN", "program": "The DFT code for the forces and phonopy 4.13 for the dynamical matrices, with our own scripts for the force constants, their interpolation and the sums", "known_error": "In our tests of r²SCAN on insulators without moments, the highest optical frequency at Γ, without any longitudinal shift, was typically 1.3% from the measured one (91 crystals) and the entropy at 298 K 1.2% (62), with nine in ten within about 6 and 4%, but one soft polar mode was 30% too low. Those tests had phonopy's usual interpolation, and not this one, which hasn't been tested against measurement. It's least sure for the softest sound waves, which it can make too stiff or too soft, and so for the displacements, above all in layers, chains or molecules."}, "notes": ["The force constants are from frozen waves at 4 distinct wavevectors, on a superlattice that is at least 13 Å across.", "The LO–TO splitting is from Born charges and ε∞ found by perturbation theory with r²SCAN.", "The optical frequencies at Γ are without the shift of the longitudinal modes.", "The sums over the modes are given whether or not the crystal survives to each temperature, and leave out anharmonicity and thermal expansion.", "An instability between the calculated wavevectors could be missed, as could a weak one to a uniform strain.", "The Debye temperature is that of a Debye spectrum with the same mean frequency, and can lie far from the usual one, which rests on the sound waves.", "Wavevectors q are in the reciprocal axes of the conventional cell. After ≡ comes the shortest equivalent one.", "The remaining notes are on the crystal's structure and ground state.", "The gap in r²SCAN is typically 20 to 30% too narrow, by our tests."], "structure": {"cell": {"a": 10.506, "c": 8.373}, "sites": [["Na", "3a", 0, 0, 0.0003], ["Sr", "9b", 0.1308, 0.8692, 0.6671], ["Be", "9b", 0.242, 0.758, 0.9687], ["B", "9b", 0.1556, 0.8444, 0.1921], ["O", "9b", 0.2297, 0.7703, 0.1554], ["O", "18c", 0.0059, 0.2413, 0.2095], ["F", "3a", 0, 0, 0.2788], ["F", "9b", 0.2397, 0.7603, 0.4977]], "relaxed_in": "r²SCAN", "starting_structure": "a measured one from the Crystallography Open Database"}, "values": {"has_imaginary_modes": false, "highest_frequency_cm-1": 1385, "optical_frequencies_at_gamma_cm-1": [22, 81, 81, 110, 110, 133, 136, 136, 140, 140, 151, 155, 181, 191, 191, 195, 209, 209, 225, 235, 235, 238, 257, 257, 270, 270, 285, 298, 298, 313, 321, 321, 368, 402, 402, 409, 467, 483, 483, 504, 553, 553, 556, 609, 609, 682, 682, 725, 762, 762, 778, 778, 826, 868, 875, 877, 877, 996, 1041, 1041, 1273, 1273, 1281, 1304, 1346, 1346], "highest_longitudinal_frequency_at_gamma_cm-1": 1385, "frequencies_at_zone_boundary_cm-1": {"q = (1/2, 0, 1/2)": [40, 58, 72, 89, 95, 99, 112, 114, 120, 132, 142, 144, 156, 160, 167, 174, 174, 196, 197, 207, 216, 225, 238, 239, 250, 254, 256, 260, 267, 287, 295, 319, 322, 326, 340, 354, 362, 409, 419, 460, 472, 477, 532, 545, 550, 562, 609, 629, 670, 684, 736, 754, 760, 783, 801, 840, 864, 879, 884, 888, 1006, 1040, 1043, 1278, 1288, 1294, 1314, 1355, 1358], "q = (0, 1/2, 1) ≡ (1/2, 1/2, 0)": [54, 72, 83, 92, 97, 101, 109, 119, 122, 137, 142, 146, 148, 153, 158, 159, 181, 193, 205, 205, 224, 226, 238, 252, 256, 259, 261, 273, 277, 280, 294, 304, 306, 326, 335, 354, 365, 406, 414, 450, 460, 470, 543, 543, 564, 570, 616, 616, 663, 680, 748, 755, 757, 793, 823, 833, 860, 870, 873, 883, 1019, 1027, 1043, 1264, 1285, 1287, 1345, 1362, 1373], "q = (0, 0, 3/2) ≡ (0, 1, 1/2)": [68, 86, 86, 100, 100, 117, 117, 124, 124, 124, 145, 145, 145, 148, 158, 158, 192, 192, 215, 215, 231, 231, 252, 254, 254, 260, 260, 266, 266, 290, 291, 291, 307, 320, 342, 342, 348, 412, 412, 448, 448, 462, 558, 558, 565, 588, 598, 598, 665, 665, 756, 756, 767, 802, 832, 832, 852, 853, 882, 882, 1028, 1028, 1039, 1269, 1269, 1273, 1362, 1362, 1377]}, "dispersion_cm-1": {"(ζ, 0, 0)": {"ζ = 0": [0, 0, 0, 22, 81, 92, 110, 110, 133, 136, 136, 140, 151, 155, 163, 181, 191, 191, 195, 209, 209, 225, 235, 238, 254, 257, 258, 270, 285, 289, 298, 302, 313, 321, 326, 368, 402, 404, 409, 467, 483, 491, 504, 553, 556, 561, 609, 610, 682, 709, 725, 762, 762, 778, 793, 826, 868, 875, 877, 893, 996, 1041, 1047, 1273, 1281, 1304, 1332, 1346, 1385], "ζ = 3/4*": [57, 60, 72, 92, 95, 110, 112, 116, 126, 135, 139, 141, 149, 154, 162, 167, 170, 192, 206, 207, 226, 228, 245, 246, 259, 259, 261, 263, 269, 285, 295, 304, 306, 325, 342, 359, 362, 407, 414, 453, 456, 470, 540, 554, 557, 573, 607, 618, 670, 677, 747, 753, 759, 803, 811, 834, 857, 873, 880, 880, 1018, 1034, 1038, 1271, 1275, 1286, 1352, 1360, 1370], "ζ = 3/2": [54, 72, 83, 92, 97, 101, 109, 119, 122, 137, 142, 146, 148, 153, 158, 159, 181, 193, 205, 205, 224, 226, 238, 252, 256, 259, 261, 273, 277, 280, 294, 304, 306, 326, 335, 354, 365, 406, 414, 450, 460, 470, 543, 543, 564, 570, 616, 616, 663, 680, 748, 755, 757, 793, 823, 833, 860, 870, 873, 883, 1019, 1027, 1043, 1264, 1285, 1287, 1345, 1362, 1373]}, "(ζ, ζ, 0)": {"ζ = 0": [0, 0, 0, 22, 81, 92, 110, 110, 133, 136, 136, 140, 151, 155, 163, 181, 191, 191, 195, 209, 209, 225, 235, 238, 254, 257, 258, 270, 285, 289, 298, 302, 313, 321, 326, 368, 402, 404, 409, 467, 483, 491, 504, 553, 556, 561, 609, 610, 682, 709, 725, 762, 762, 778, 793, 826, 868, 875, 877, 893, 996, 1041, 1047, 1273, 1281, 1304, 1332, 1346, 1385], "ζ = 1/3*": [48, 63, 73, 85, 98, 103, 110, 117, 123, 131, 133, 144, 153, 155, 163, 166, 180, 187, 198, 208, 223, 227, 236, 251, 255, 258, 265, 271, 273, 284, 296, 302, 309, 328, 330, 361, 371, 405, 413, 454, 467, 471, 532, 548, 563, 568, 613, 620, 668, 686, 740, 755, 759, 795, 807, 837, 862, 872, 878, 882, 1009, 1034, 1044, 1268, 1282, 1292, 1342, 1358, 1376], "ζ = 1/2": [54, 72, 83, 92, 97, 101, 109, 119, 122, 137, 142, 146, 148, 153, 158, 159, 181, 193, 205, 205, 224, 226, 238, 252, 256, 259, 261, 273, 277, 280, 294, 304, 306, 326, 335, 354, 365, 406, 414, 450, 460, 470, 543, 543, 564, 570, 616, 616, 663, 680, 748, 755, 757, 793, 823, 833, 860, 870, 873, 883, 1019, 1027, 1043, 1264, 1285, 1287, 1345, 1362, 1373]}, "(0, 0, ζ)": {"ζ = 0": [0, 0, 0, 22, 81, 81, 110, 110, 136, 136, 136, 140, 140, 151, 181, 184, 191, 191, 199, 209, 209, 225, 235, 235, 243, 257, 257, 270, 270, 298, 298, 311, 321, 321, 332, 368, 402, 402, 411, 467, 483, 483, 504, 553, 553, 560, 609, 609, 682, 682, 725, 762, 762, 778, 778, 827, 868, 877, 877, 968, 997, 1041, 1041, 1273, 1273, 1284, 1304, 1346, 1346], "ζ = 3/4*": [47, 71, 71, 90, 90, 111, 111, 115, 120, 120, 145, 149, 152, 152, 165, 168, 168, 194, 208, 208, 212, 232, 244, 244, 252, 256, 256, 259, 259, 289, 289, 312, 321, 327, 351, 351, 364, 416, 416, 459, 459, 474, 540, 548, 548, 568, 613, 613, 677, 677, 743, 752, 752, 807, 807, 817, 859, 878, 878, 906, 1018, 1035, 1035, 1274, 1274, 1290, 1337, 1357, 1357], "ζ = 3/2": [68, 86, 86, 100, 100, 117, 117, 124, 124, 124, 145, 145, 145, 148, 158, 158, 192, 192, 215, 215, 231, 231, 252, 254, 254, 260, 260, 266, 266, 290, 291, 291, 307, 320, 342, 342, 348, 412, 412, 448, 448, 462, 558, 558, 565, 588, 598, 598, 665, 665, 756, 756, 767, 802, 832, 832, 852, 853, 882, 882, 1028, 1028, 1039, 1269, 1269, 1273, 1362, 1362, 1377]}}, "density_of_states": {"bin_width_cm-1": 100, "percent_of_modes": [8, 19, 19, 9, 7, 6, 6, 6, 8, 0, 4, 0, 4, 4]}, "mean_frequency_cm-1": 488, "mean_frequency_by_element_cm-1": {"Na": 191, "Sr": 130, "Be": 705, "B": 919, "O": 516, "F": 281}, "debye_temperature_of_the_mean_frequency_K": 936, "widest_gap_cm-1": 216, "branch_groups": [{"branches": 39, "range_cm-1": [0, 419], "kinetic_energy_percent": {"O": 34, "F": 28, "Sr": 23}}, {"branches": 3, "range_cm-1": [448, 491], "kinetic_energy_percent": {"O": 67, "F": 17}}, {"branches": 4, "range_cm-1": [504, 588], "kinetic_energy_percent": {"Be": 43, "O": 42}}, {"branches": 2, "range_cm-1": [598, 629], "kinetic_energy_percent": {"O": 75}}, {"branches": 2, "range_cm-1": [663, 709], "kinetic_energy_percent": {"O": 66, "Be": 27}}, {"branches": 3, "range_cm-1": [725, 767], "kinetic_energy_percent": {"B": 61, "O": 23, "Be": 16}}, {"branches": 3, "range_cm-1": [778, 841], "kinetic_energy_percent": {"Be": 49, "O": 39, "B": 11}}, {"branches": 4, "range_cm-1": [852, 968], "kinetic_energy_percent": {"Be": 61, "O": 36}}, {"branches": 3, "range_cm-1": [996, 1048], "kinetic_energy_percent": {"O": 74, "Be": 25}}, {"branches": 6, "range_cm-1": [1264, 1385], "kinetic_energy_percent": {"B": 72, "O": 27}}], "zero_point_energy_meV_per_atom": 90.7, "vibrational_free_energy_meV_per_atom": {"50 K": 91, "100 K": 89, "200 K": 80, "298 K": 65, "600 K": -13, "1000 K": -167}, "vibrational_entropy_J_per_K_mol_atoms": {"50 K": 1.3, "100 K": 4.8, "200 K": 11.8, "298 K": 17.7, "600 K": 31.1, "1000 K": 42.6}, "isochoric_heat_capacity_J_per_K_mol_atoms": {"50 K": 2.9, "100 K": 7.4, "200 K": 13.0, "298 K": 16.5, "600 K": 21.5, "1000 K": 23.5}, "isochoric_specific_heat_at_298_K_J_per_g_K": 0.67, "mean_on_site_force_constant_N_per_m": {"Na": 59, "Sr": 108, "Be": 294, "B": 651, "O": 363, "F": 103}, "rms_displacement_along_one_axis_at_298_K_Å": {"Na": 0.14, "Sr": 0.096, "Be": 0.087, "B": 0.087, "O": 0.107, "F": 0.105}, "rms_displacement_along_one_axis_at_0_K_Å": {"Na": 0.07, "Sr": 0.042, "Be": 0.059, "B": 0.054, "O": 0.06, "F": 0.062}, "rms_displacement_by_axis_at_298_K_Å": {"Na": {"c": 0.098, "perpendicular to c": 0.157}, "Sr": {"c": 0.092, "perpendicular to c": 0.098}, "Be": {"c": 0.089, "perpendicular to c": 0.085}, "B": {"c": 0.088, "perpendicular to c": 0.086}, "O": {"c": 0.124, "perpendicular to c": 0.098}, "F": {"c": 0.106, "perpendicular to c": 0.105}}}, "ground_state": {"method": "r²SCAN", "program": "dft", "energy_above_hull_meV_per_atom": 44, "magnetic_order": "none"}, "notes_on_the_results": {"notes": ["For the interpolation, each force constant, apart from the dipoles' part, which is summed by Ewald's method, is shared among its pair's periodic images, with weights that fall as the seventh power of their distance, and the shares are then adjusted to meet Born and Huang's conditions of rotational invariance and zero stress. That leaves the modes at the superlattice's own wavevectors as they were calculated.", "The zone's boundary is listed only where a wave doubles the cell. The softest mode there has 40% of its kinetic energy on Sr and 40% on O, and moves the atoms mostly perpendicular to c. O moves furthest.", "The dispersion's lines are in the reciprocal axes of the conventional cell, and run from Γ up to the wave that doubles the primitive cell. A point with * is interpolated, which is least sure for the lowest branches, and can make a real mode imaginary, or an imaginary one real. At ζ = 0 the longitudinal modes have their shift for that direction."]}, "run_times": {"this_property": ["r²SCAN single point (23 atoms, 4×4×4 k-mesh): 22 s on 4 vCPUs (AMD EPYC).", "r²SCAN single point, 122 runs: from 9 s (23 atoms, 4×4×4 k-mesh) to 28 s (46 atoms, 32 k-points) on 16 vCPUs, summing to 38 min.", "r²SCAN DFPT permittivity and Born charges with their ground state (23 atoms, 54 k-points, further k-points of its own for the field's response): 15 s on 16 vCPUs (AMD EPYC).", "phonopy, phonon spectrum and thermal properties from given force constants (23 atoms): 5 s on 4 vCPUs (AMD EPYC).", "phonopy, phonon spectrum and thermal properties from given force constants (23 atoms): 33 s on 1 vCPU (Intel Xeon).", "phonopy, phonon density of states from given force constants (23 atoms): 8 s on 1 vCPU (Intel Xeon).", "phonopy, phonon dispersion from given force constants (23 atoms): 1 s on 1 vCPU (Intel Xeon).", "Together these used 10 vCPU-hours."]}}